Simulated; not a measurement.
{"formula": "Sc2RhCuGa4", "space_group": "Amm2", "property": "surface energy and work function", "of": {"face": "(0 0 1)", "terminations": ["Sc, with 2 Ga at 0.49 Å and Rh at 1.20 Å beneath it as cut", "Sc, with 2 Ga at 0.51 Å and Cu at 1.22 Å beneath it as cut"]}, "method": {"name": "r²SCAN on a slab", "program": "dft", "known_error": "In our r²SCAN tests, work functions were 0.2 eV too low on average and up to 0.7 (37 faces of 16 crystals), and five elements' mean surface energies within 21% of measurement; compounds' are untested."}, "notes": ["The surface stress is rough: in our test on one face of a metal, it went from 0.8 to 1.9 N/m with the mesh and the thickness.", "The slab's two sides differ, so its energy and stress are their means, and any pair of numbers is in the order of the terminations.", "The slab is bare and stoichiometric. A learned potential (PET-OMat) chose its cut and starting positions, from which r²SCAN relaxed it, with its middle held. A reconstruction may have been missed, and no other thickness was tried."], "values": {"mean_surface_energy_J_per_m2": 1.34, "work_function_eV": [3.53, 3.74], "mean_tensile_surface_stress_averaged_over_directions_N_per_m": 0.4, "outer_atoms_move_out_from_slab_middle_A": [{"Sc": -0.17}, {"Sc": -0.29}]}, "structure": {"cell": {"a": 6.494, "b": 4.118, "c": 9.677}, "sites": [["Sc", "2a", 0, 0, 0], ["Sc", "2b", 0.5, 0, 0.1598], ["Rh", "2a", 0, 0, 0.2842], ["Cu", "2b", 0.5, 0, 0.8738], ["Ga", "4c", 0.2032, 0, 0.7106], ["Ga", "4c", 0.3043, 0, 0.4472]], "relaxed_in": "r²SCAN", "starting_structure": "a calculated one from the Open Quantum Materials Database", "slab": {"atoms": 24, "thickness_A": 14.5, "surface_cell": {"a": 4.12, "b": 6.49, "gamma": 90.0}}}, "ground_state": {"method": "r²SCAN", "program": "dft", "energy_above_hull_meV_per_atom": 1, "magnetic_order": "none"}, "notes_on_the_results": {"notes": ["The cut breaks 29.9 Sc–Ga (3.18 Å), 7.5 Ga–Ga (2.63 Å), 7.5 Sc–Sc (3.60 Å), 3.7 Sc–Cu (2.77 Å) and 3.7 Sc–Rh (2.75 Å) bonds per nm², for the two new faces together."]}, "run_times": {"this_property": ["The learned potential PET-OMat, first guess at the structure, which DFT may not use (8 atoms): 5 s on 4 vCPUs (AMD EPYC).", "The learned potential PET-OMat, screening and relaxations of candidate slabs, 3 runs (at most 112 atoms): from 46 s (1 face) to 5.0 min (13 faces) on 16 vCPUs, summing to 6.7 min.", "r²SCAN relaxation in a fixed cell, 5 runs (cell with vacuum, 5 steps): from 30 s (16 atoms, 81 k-points) to 1.9 min (48 atoms, 27 k-points) on 16 vCPUs (Intel Xeon), summing to 6.6 min.", "r²SCAN single point, 10 runs: from 26 s (8 atoms, 1,764 k-points) to 2.7 min (16 atoms, 952 k-points) on 16 vCPUs (Intel Xeon), summing to 14 min.", "Together these used 7.2 vCPU-hours.", "These runs were for 5 cuts of its faces together."]}}